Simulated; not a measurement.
{"formula": "FeAl3", "space_group": "Cmcm", "property": "Bader charges", "method": {"name": "r²SCAN, with Bader's analysis of the density", "program": "our DFT code", "known_error": "In our tests on over 100 crystals, our DFT code's and VASP's mean charges of an element differed by 0.01 e in the median, and by about 0.3 e at most, in perchlorates, where our DFT code's match a calculation with all the electrons."}, "notes": ["A Bader charge is not an oxidation state: in a salt it's usually smaller, and in an alloy it also counts how the atoms share the space.", "Our own script averages the atoms' charges, and gives any maximum of the density on a bond between two like atoms of a non-metal or metalloid to those atoms.", "Electrons between the atoms, as in an electride, count as an atom's unless the density has a maximum there.", "The remaining notes are on the crystal's structure and ground state.", "The crystal's structure is within 0.1 Å of space group P6_3/mmc.", "r²SCAN puts the magnetic metals Cr, Fe and Co too low in energy beside many of their compounds, so one that has been made can seem unstable, most of all where that element is among its competing phases.", "r²SCAN can give a metal moments that are too large, or that the real one lacks, and can choose the wrong order."], "caution": "The crystal's structure or ground state is in some doubt; see the notes after the results.", "structure": {"cell": {"a": 4.135, "b": 7.071, "c": 7.699}, "sites": [["Fe", "4c", 0, 0.1645, 0.25], ["Al", "4c", 0, 0.4995, 0.25], ["Al", "8f", 0, 0.1669, 0.5771]], "relaxed_in": "r²SCAN", "starting_structure": "a calculated one from the Alexandria database"}, "values": {"mean_charges_e": {"Fe": -3.8, "Al": 1.27}, "mean_basin_volumes_Å3": {"Fe": 27.9, "Al": 9.5}}, "ground_state": {"method": "r²SCAN", "program": "our DFT code", "energy_above_hull_meV_per_atom": 28, "magnetic_order": "antiferromagnetic"}, "notes_on_the_results": {"notes": ["The remaining notes are on the crystal's structure and ground state.", "The crystal's relaxation moved far from the starting structure.", "The crystal's relaxation began in space group Pnma with 16 atoms in the primitive cell, and ended within 0.03 Å of the higher symmetry of space group Cmcm.", "Another structure of this formula, one built by analogy with a form of FeGa₃, in space group P4_2/mnm, lies 9 meV per atom below the crystal."]}, "run_times": {"this_property": ["Our DFT code, r²SCAN single point with Bader charges (16 atoms, 400 k-points, spin-polarised): 87 s on 16 vCPUs (AMD EPYC)."]}}